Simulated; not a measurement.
{"formula": "Mg3Ag4", "space_group": "R-3", "property": "relaxed structure and formation energy", "method": {"name": "r²SCAN", "program": "dft", "known_error": "On alloys and other crystals with few anions or none in our tests, it missed measured formation enthalpies by 0.05 eV per atom and volumes by 1.5% on average. Its competing phases and elements may have used any of our builds. Put on one zero, their energies agreed within 0.13 meV per atom in nine of ten, but about one magnetic run in fifty ended in another state."}, "notes": ["A learned potential took the relaxation's first steps, and DFT finished it. No distortion of lower symmetry was looked for, except any that an order of spins or orbitals brings, so the crystal may be unstable against one.", "The hull is built from a list of measured and predicted phases of these elements, in the same method. Most of those were relaxed by a learned potential and then loosely by DFT, which in a few left the potential's cell as it was.", "In our tests the cohesive energies of 22 transition metals missed by 0.4 eV per atom on average, and a compound carries its elements' errors in proportion.", "The states at the Fermi level are averaged over about 0.1 eV.", "A label such as Ag1 counts that element's sites, in the structure's order.", "The formation energy is relative to hcp Mg and fcc Ag."], "structure": {"cell": {"a": 12.32, "c": 5.702}, "sites": [["Mg", "18f", 0.0469, 0.2346, 0.1748], ["Ag", "3a", 0, 0, 0], ["Ag", "3b", 0, 0, 0.5], ["Ag", "18f", 0.0486, 0.2422, 0.6716]], "relaxed_in": "r²SCAN", "before_relaxation": {"source": "a calculated one from the Alexandria database", "space_group": "R-3", "cell": {"a": 12.47, "c": 5.724}, "sites": [["Mg", "18f", 0.0471, 0.2329, 0.1791], ["Ag", "3a", 0, 0, 0], ["Ag", "3b", 0, 0, 0.5], ["Ag", "18f", 0.0493, 0.2449, 0.6753]]}}, "values": {"formation_energy_eV_per_atom": -0.175, "energy_above_hull_meV_per_atom": 12, "cohesive_energy_eV_per_atom": 2.55, "band_gap_eV": 0.0, "states_at_fermi_level_per_eV_per_atom": 0.26, "unenhanced_sommerfeld_coefficient_mJ_per_K2_per_mol_of_atoms": 0.62, "density_g_per_cm3": 6.7, "volume_Å3_per_atom": 17.85, "magnetic_order": "none", "dimensions_of_bonding": 3, "is_polar": false, "nearest_neighbours_Å": {"Mg–Ag": 2.83, "Ag–Ag": 2.85}, "neighbours": {"Mg": "9 Ag (8 at 2.83 to 2.87 and 1 at 3.23 Å) and 5 Mg (1 at 3.27, 2 at 3.32 and 2 at 3.34 Å)", "Ag1": "6 Mg at 2.83 Å and 8 Ag (2 at 2.85 and 6 at 3.31 Å)", "Ag2": "8 Ag (2 at 2.85 and 6 at 2.90 Å) and 6 Mg at 3.23 Å", "Ag3": "7 Mg (4 at 2.83, 1 at 2.86 and 2 at 2.87 Å) and 7 Ag at 2.90 to 3.36 Å"}, "lowest_mixture_of_other_formulas": [{"formula": "MgAg", "space_group": "Pm-3m", "share_of_atoms": 0.714, "formation_energy_eV_per_atom": -0.211, "structure_is_from": "the Materials Project"}, {"formula": "MgAg3", "space_group": "Cmcm", "share_of_atoms": 0.286, "formation_energy_eV_per_atom": -0.13, "structure_is_by_analogy": true}], "energy_above_that_mixture_meV_per_atom": 12}, "notes_on_the_results": {"notes": ["Another structure of this formula, one from Alexandria in space group I4/mmm, lies 3 meV per atom below the crystal, which counts as a tie, and has nearly the same volume.", "No lower state came from starting with parallel spins.", "Its electrons could fill whole bands, but these overlap the next by at least 1.52 eV."]}, "run_times": {"relaxation_and_ground_state": ["The learned potential PET-MAD, first guess at the structure, which DFT may not use (14 atoms): 16 s on 4 vCPUs (Intel Xeon).", "r²SCAN single point, 2 runs (14 atoms): 16 s (135 k-points, light settings) and 20 s (54 k-points, spin-polarised) on 4 vCPUs (Intel Xeon).", "r²SCAN single point, 3 runs (14 atoms): from 6 s to 8 s (both of those: 135 k-points, spin-polarised, light settings) on 16 vCPUs (AMD EPYC), summing to 20 s.", "r²SCAN relaxation, 2 runs (14 atoms, 4 steps): 10 s (175 k-points) and 11 s (432 k-points) on 16 vCPUs (AMD EPYC).", "r²SCAN single point with band energies (14 atoms, 200 k-points, bands at 197 k-points): 24 s on 16 vCPUs (Intel Xeon).", "Together these used 21 vCPU-minutes."]}}